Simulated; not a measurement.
{"formula": "K2Mg[B6O7(OH)6]2·4H2O", "space_group": "P-1", "property": "refractive index and optical absorption", "method": {"name": "r²SCAN by independent particles, moved to HSE06's gap, without excitons, local fields, phonons or spin–orbit coupling", "program": "dft", "known_error": "In our tests on 54 crystals with direct gaps over 1.2 eV, it missed the refractive index measured below the gap by 3% on average, while Abbe numbers were about a quarter too high, and absorption near the edge was often only half the measured."}, "notes": ["The onsets share the error of HSE06's gap. In our tests on 19 crystals other than halides to which it gave over 6 eV, HSE06 missed the measured gap, mostly an edge of absorption, by 0.65 eV on average, and was usually too narrow.", "The remaining notes are on the crystal's structure and ground state.", "The gap in r²SCAN is typically 20 to 30% too narrow, by our tests."], "structure": {"cell": {"a": 7.487, "b": 7.769, "c": 10.8, "alpha": 108.05, "beta": 95.43, "gamma": 91.24}, "sites": [["K", "2i", 0.2635, 0.6334, 0.6017], ["Mg", "1a", 0, 0, 0], ["H", "2i", 0.0227, 0.3541, 0.0368], ["H", "2i", 0.1206, 0.0497, 0.6004], ["H", "2i", 0.1195, 0.3045, 0.2678], ["H", "2i", 0.1312, 0.9713, 0.7849], ["H", "2i", 0.1911, 0.2848, 0.7652], ["H", "2i", 0.2773, 0.4664, 0.862], ["H", "2i", 0.2796, 0.1889, 0.1058], ["H", "2i", 0.3051, 0.9679, 0.8745], ["H", "2i", 0.3893, 0.4291, 0.0594], ["H", "2i", 0.4004, 0.306, 0.6326], ["B", "2i", 0.1151, 0.5676, 0.296], ["B", "2i", 0.1331, 0.8963, 0.3557], ["B", "2i", 0.1685, 0.6993, 0.1183], ["B", "2i", 0.3342, 0.0153, 0.2065], ["B", "2i", 0.3625, 0.155, 0.4452], ["B", "2i", 0.4595, 0.7596, 0.0434], ["O", "2i", 0.0256, 0.7499, 0.0375], ["O", "2i", 0.0517, 0.0598, 0.6748], ["O", "2i", 0.0987, 0.4168, 0.336], ["O", "2i", 0.115, 0.5519, 0.1657], ["O", "2i", 0.133, 0.7309, 0.3908], ["O", "2i", 0.1801, 0.9202, 0.8543], ["O", "2i", 0.2063, 0.1142, 0.1436], ["O", "2i", 0.2265, 0.8656, 0.2319], ["O", "2i", 0.2309, 0.0415, 0.4611], ["O", "2i", 0.2741, 0.3869, 0.7725], ["O", "2i", 0.3242, 0.6389, 0.0442], ["O", "2i", 0.407, 0.299, 0.0365], ["O", "2i", 0.4237, 0.1345, 0.3268], ["O", "2i", 0.4415, 0.2967, 0.548], ["O", "2i", 0.4668, 0.936, 0.1176]], "relaxed_in": "r²SCAN", "starting_structure": "a calculated one from the Materials Project"}, "values": {"refractive_index_at_long_wavelengths": 1.5, "electronic_permittivity": 2.26, "refractive_index_at_589_nm": 1.51, "refractive_index_at_589_nm_by_polarisation": {"at 38° from a": 1.47, "at 34° from c": 1.52, "at 42° from b": 1.53}, "birefringence_at_long_wavelengths": 0.06, "birefringence_at_589_nm": 0.062, "abbe_number": 92, "onset_of_direct_absorption_at_1_per_μm_eV": 8.28, "onset_above_band_gap_eV": 0.81, "onset_of_direct_absorption_at_10_per_μm_eV": 9.42, "direct_absorption_at_589_nm_per_μm": 0, "efficiency_of_an_ideal_solar_cell_0.5_μm_thick_by_direct_absorption_percent": 0.0}, "ground_state": {"method": "r²SCAN", "program": "dft", "energy_above_hull_meV_per_atom": 0, "magnetic_order": "none"}, "notes_on_the_results": {"notes": ["Every transition is moved up by 1.21 eV, which makes the least direct gap 7.47 eV, as in HSE06. That is also its band gap.", "The transition across r²SCAN's least direct gap, at Γ, is weak: its Kane energy 2|p|²/m is 0.04 eV, as a mean over polarisations. The first transition at that point whose mean Kane energy is 1 eV or more lies 1.19 eV higher.", "Direct absorption that is under 1 per μm, but can still matter in a thick piece, begins at the least direct gap of 7.47 eV.", "Some polarisation reaches 1 per μm at 8.09 eV, and at 8.38 eV all of them do, a spread of 0.29 eV. The first polarisation lies at 31° from b and the last at 44° from a, 89° apart.", "Up to 14 eV, the mean ε₂, smoothed by 0.1 eV, has a peak of 2.2 at 10.9 eV."]}, "run_times": {"this_property": ["HSE06 single point with band energies (65 atoms, 12 k-points, bands at 6 k-points): 36 s on 16 vCPUs (AMD EPYC).", "r²SCAN single point with independent-particle optics (65 atoms, 36 k-points, 290 bands, k·p interpolation between the k-points): 71 s on 16 vCPUs (AMD EPYC).", "r²SCAN single point with independent-particle optics (65 atoms, 36 k-points, 1 k-point for the optics, 110 empty bands): 27 s on 16 vCPUs (AMD EPYC).", "Together these used 36 vCPU-minutes."]}}